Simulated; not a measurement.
{"formula": "Sc5TiN6", "space_group": "C2/m", "property": "vacancy", "of": {"defect": "Ti vacancy", "ends_as": "Sc on Ti's site beside a vacancy of Sc", "charge": 0}, "method": {"name": "r²SCAN supercell, relaxed in a fixed cell", "program": "dft", "known_error": "In 25 pure metals the vacancy's energy was 0.3 eV from the measured one on average and up to 1.1 eV off; no alloy or metallic compound was checked, and of magnetic compounds only two oxides, whose O vacancies were 0.3 and 0.9 eV too high."}, "notes": ["It is in a supercell of 72 atoms that repeats every 9.4 Å.", "In the compound the chemical potential of Ti is at most its element's, and wherever it is lower, the vacancy costs less by as much."], "caution": "Some of these results are doubtful; see the notes after them.", "values": {"formation_energy_with_its_atom_put_in_its_element_eV": 5.14, "the_same_with_no_atom_moved_eV": 8.87, "element_as": "ω-Ti (space group P6/mmm, lower in r²SCAN than its usual form)", "change_of_net_moment_muB": 0.0}, "structure": {"cell": {"a": 5.443, "b": 9.426, "c": 5.442, "beta": 109.5}, "sites": [["Sc", "2a", 0, 0, 0], ["Sc", "4g", 0, 0.3338, 0], ["Sc", "4h", 0, 0.1666, 0.5], ["Ti", "2d", 0, 0.5, 0.5], ["N", "4i", 0.2579, 0, 0.7439], ["N", "8j", 0.2431, 0.3382, 0.7441]], "relaxed_in": "r²SCAN", "starting_structure": "a calculated one from the Alexandria database"}, "ground_state": {"method": "r²SCAN", "program": "dft", "energy_above_hull_meV_per_atom": 0, "magnetic_order": "none"}, "notes_on_the_results": {"notes": ["Relaxing moves the nearest atoms: 6 N by 0.07 Å outwards on average. One Sc atom moves into the empty site and leaves its own, so the defect is an antisite beside a vacancy of Sc. The distances that shorten by 0.4 Å or more, to under 3.6 Å, are 2 N–Sc from 3.81 to 2.22 Å, 2 Sc–Sc from 4.44 to 3.16 Å, 4 Sc–Sc from 5.44 to 3.18 Å, 1 Sc–Sc from 6.28 to 3.21 Å and 2 N–Sc from 4.91 to 2.30 Å.", "The defect shifts the Fermi level of so small a cell, so the energy can lie 0.5 eV above a lone defect's.", "A learned potential (PET-OMat) gave DFT its first guess, and found no other low minimum by pushing the atoms around this vacancy. The potential also relaxed nearby atoms of other elements into the empty site. Only its lowest result was a further starting structure for DFT, with one Sc moved in from 3.1 Å away. That led to the lowest form. No run began with a new bond between the anions around the site that the Sc left, which might lower the form with the moved Sc. A form with the site still empty could persist behind a barrier, which wasn't calculated. Such a search can miss a still lower form. Also relaxed: the same site from its first guess, 0.75 eV higher (its largest move is N's 0.21 Å)."]}, "run_times": {"this_property": ["The learned potential PET-OMat, relaxations of a supercell with a vacancy (71 atoms, 1 defect position): 23 s on 16 vCPUs (Intel Xeon).", "r²SCAN relaxation in a fixed cell (71 atoms, 3×3×3 k-mesh, 5 steps): 34 s on 16 vCPUs (AMD EPYC).", "r²SCAN single point, 4 runs (71 atoms): from 21 s (3×3×3 k-mesh) to 1.9 min (180 k-points) on 16 vCPUs (AMD EPYC), summing to 3.6 min.", "r²SCAN single point, 2 runs (12 atoms): 10 s (162 k-points) and 69 s (1,080 k-points) on 4 vCPUs (Intel Xeon).", "r²SCAN single point, 3 runs (71 atoms): from 3.2 min (3×3×3 k-mesh, spin-polarised) to 8.4 min (180 k-points) on 16 vCPUs (Intel Xeon), summing to 15 min.", "r²SCAN relaxation in a fixed cell, 2 runs (3×3×3 k-mesh, 5 steps): 3.5 min (72 atoms) and 8.7 min (71 atoms) on 16 vCPUs (Intel Xeon).", "Together these used 8.6 vCPU-hours.", "Its runs, timed or not, include those on the perfect crystal, but not any shared ones behind its element's energy.", "Besides those, the learned potential PET-OMat, relaxations with an atom of another element moved into the empty site: 6 min on 16 vCPUs (AMD EPYC), for 64 vacancies at once."]}}